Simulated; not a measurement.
{"formula": "Cu3(P2O7)2", "space_group": "P-1", "property": "magnetic ground state among collinear orders", "method": {"name": "r²SCAN", "program": "dft", "known_error": "On insulators without a U in our tests, it told rightly whether a magnet has a net moment or is an antiferromagnet in 124 of 135, missed measured ordered moments by 0.4 μB on average, and gave an order to 9 of 22 that really have none. Its competing phases and elements may have used any of our builds. Put on one zero, their energies agreed within 0.13 meV per atom in nine of ten, but about one magnetic run in fifty ended in another state."}, "notes": ["The moments are spins alone, and a site's is that within a sphere whose radius is about 0.4 of its atom's shortest bond.", "A label such as Cu1 counts that element's sites, in the structure's order."], "caution": "Some of these results are doubtful; see the notes after them.", "values": {"magnetic_order": "antiferromagnetic", "kind_of_order_is_decided_in_this_method": true, "net_moment_μB_per_formula_unit": 0.0, "site_moments_μB": {"Cu1": [0.81, -0.81], "Cu2": [1.02, -1.02], "O1": [0.11, -0.11], "O3": [0.03, -0.03], "O5": [0.09, -0.09], "O6": [0.13, -0.13], "O7": [0.12, -0.12]}, "list_of_orders": [{"order": "the ground state's order (spins opposed in all of the Cu2–Cu2 pairs at 3.05 Å, none at 4.36 Å and all of the Cu1–Cu1 pairs at 4.68 Å)", "energy_meV_per_magnetic_atom": -9.4}, {"order": "spins opposed in none of the Cu2–Cu2 pairs at 3.05 Å, none at 4.36 Å and all of the Cu1–Cu1 pairs at 4.68 Å", "energy_meV_per_magnetic_atom": -7.6}, {"order": "spins opposed in all of the Cu2–Cu2 pairs at 3.05 Å, all at 4.36 Å and all of the Cu1–Cu1 pairs at 4.68 Å", "energy_meV_per_magnetic_atom": -7.0}, {"order": "parallel spins", "energy_meV_per_magnetic_atom": 0}]}, "structure": {"cell": {"a": 4.674, "b": 7.245, "c": 7.913, "alpha": 65.19, "beta": 83.33, "gamma": 69.55}, "sites": [["Cu", "1a", 0, 0, 0], ["Cu", "2i", -0.0069, 0.1781, 0.5593], ["P", "2i", 0.3683, 0.1439, 0.2001], ["P", "2i", 0.3821, 0.4558, 0.3252], ["O", "2i", 0.2284, 0.7015, 0.2564], ["O", "2i", 0.2256, 0.0343, 0.3873], ["O", "2i", 0.2243, 0.1571, 0.0347], ["O", "2i", 0.3025, 0.3882, 0.1716], ["O", "2i", 0.2732, 0.611, 0.6584], ["O", "2i", 0.2614, 0.3341, 0.5087], ["O", "2i", 0.2812, 0.9606, 0.7873]], "relaxed_in": "r²SCAN", "starting_structure": "a calculated one from the Materials Project"}, "ground_state": {"method": "r²SCAN", "program": "dft", "energy_above_hull_meV_per_atom": 51}, "notes_on_the_results": {"notes": ["By their coarse meshes of k-points, the list's energies can be several meV off.", "The crystal's relaxation moved far from the starting structure.", "Spins are opposed in all of the Cu2–Cu2 pairs at 3.07 Å and in none of the Cu1–Cu2 pairs at 3.17 Å. The spins form (111) layers 1.1 to 1.9 Å apart, three up and three down.", "This is the lowest state found from 18 collinear starts. The list's distances and energies, per Cu, are from rougher runs with fewer k-points, on the structure relaxed from parallel spins. With the two compared states relaxed and with the full k-points, this state lies 13.7 meV per Cu below parallel spins. The list leaves out further states, from −5.6 up. In the list, the states at −7.0 and 0 are metals.", "Without a U, the gap in r²SCAN of a compound with moments on an open d shell can be several times too narrow."]}}